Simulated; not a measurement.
{"formula": "KSrNpO4", "space_group": "I4mm", "property": "relaxed structure and formation energy", "method": {"name": "r²SCAN", "program": "dft", "known_error": "On compounds of Pa to Cm in our tests, with or without rVV10, it missed over 50 measured formation enthalpies by 0.07 to 0.08 eV per atom and 147 volumes by 2.2% on average."}, "notes": ["A learned potential took the relaxation's first steps, and DFT finished it. No distortion of lower symmetry was looked for, except any that an order of spins or orbitals brings, so the crystal may be unstable against one.", "The values with spin–orbit coupling rest on a further run, with no atom moved and the spins started along c. All the others leave it out. With Pa to Cm we haven't tested the coupling's effect on the formation energy against measurement, and it can differ much between functionals and between programs.", "The hull is built from a list of measured and predicted phases of these elements, in the same method. Most of those were relaxed by a learned potential and then loosely by DFT, which in a few left the potential's cell as it was.", "In our tests the cohesive energies of Th to Cm missed by up to 1 eV per atom.", "A label such as O1 counts that element's sites, in the structure's order.", "The formation energy is relative to bcc K, fcc Sr (ferromagnetic in r²SCAN, unlike the real metal; the moments lower that metal by about 8 meV per Sr atom), α-Np and O₂ molecules.", "Our list of phases has no other structure of this formula, so none was compared.", "A partly filled 5f shell has several states in r²SCAN, and a calculation can end in one that is up to 0.1 eV per atom above the lowest, with another gap and another ranking of the magnetic orders.", "The moments on neptunium are the spins alone, without the orbital moment, which opposes the spin and is usually as large or larger. The real moments on neptunium, and their order, may be quite different, or they may vanish.", "Neptunium has no stable isotope, so this crystal is radioactive.", "With spin–orbit coupling a gap in r²SCAN is usually too narrow, so it needn't be nearer the real one than the gap without.", "r²SCAN can choose the wrong magnetic order, or give one to a crystal that really has none."], "caution": "Some of these results are doubtful; see the notes after them.", "values": {"formation_energy_eV_per_atom": -2.978, "energy_above_hull_meV_per_atom": 47, "cohesive_energy_eV_per_atom": 5.6, "band_gap_eV": 0.64, "gap_is_direct": false, "least_direct_gap_eV": 1.1, "density_g_per_cm3": 5.86, "volume_Å3_per_atom": 17.32, "magnetic_order": "ferromagnetic", "kind_of_order_is_decided_in_this_method": false, "net_moment_μB_per_formula_unit": 2.0, "formation_energy_with_spin_orbit_eV_per_atom": -3.0, "band_gap_with_spin_orbit_eV": 0.46, "dimensions_of_bonding": 3, "is_polar": true, "nearest_neighbours_Å": {"Np–O": 2.0, "Sr–O": 2.46, "K–O": 2.51}, "neighbours": {"K": "9 O (1 at 2.51, 4 at 2.97 and 4 at 3.11 Å)", "Sr": "9 O (1 at 2.46, 4 at 2.73 and 4 at 3.10 Å)", "Np": "6 O (1 at 2.00, 1 at 2.02 and 4 at 2.20 Å) [NpO₆ octahedron, uneven bonds, angles 85 to 95°]", "O1": "1 Np at 2.02 Å, 1 Sr at 2.46 Å and 4 K at 3.11 Å", "O2": "1 Np at 2.00 Å, 1 K at 2.51 Å and 4 Sr at 3.10 Å", "O3": "2 Np at 2.20 Å (169° apart), 2 Sr at 2.73 Å and 2 K at 2.97 Å"}, "shortest_distances_of_other_pairs_Å": {"K–Np": 3.58, "Sr–Np": 3.6, "K–Sr": 3.63}, "lowest_mixture_of_other_formulas": [{"formula": "K3Sr2NpO6", "space_group": "C2/m", "share_of_atoms": 0.429, "formation_energy_eV_per_atom": -2.673, "structure_is_from": "Alexandria"}, {"formula": "Sr2Np2O7", "space_group": "P2_1/m", "share_of_atoms": 0.393, "formation_energy_eV_per_atom": -3.414, "structure_is_by_analogy": true}, {"formula": "K2NpO4", "space_group": "I4/mmm", "share_of_atoms": 0.125, "formation_energy_eV_per_atom": -2.722, "structure_is_from": "the Materials Project"}, {"formula": "NpO2", "space_group": "Fm-3m", "share_of_atoms": 0.054, "formation_energy_eV_per_atom": -3.689, "structure_is_from": "the Materials Project"}], "energy_above_that_mixture_meV_per_atom": 47}, "structure": {"cell": {"a": 4.385, "c": 12.613}, "sites": [["K", "2a", 0, 0, 0], ["Sr", "2a", 0, 0, 0.2877], ["Np", "2a", 0, 0, 0.6426], ["O", "2a", 0, 0, 0.4825], ["O", "2a", 0, 0, 0.8011], ["O", "4b", 0, 0.5, 0.1587]], "relaxed_in": "r²SCAN", "before_relaxation": {"source": "a calculated one from the Alexandria database", "space_group": "I4mm", "cell": {"a": 4.374, "c": 12.817}, "sites": [["K", "2a", 0, 0, 0], ["Sr", "2a", 0, 0, 0.2917], ["Np", "2a", 0, 0, 0.6446], ["O", "2a", 0, 0, 0.4849], ["O", "2a", 0, 0, 0.8028], ["O", "4b", 0, 0.5, 0.1591]]}}, "notes_on_the_results": {"notes": ["Through its 9 O, Sr shares faces with 4 Sr and 4 Np, and corners with 4 Sr and 1 Np. Through its 6 O, Np shares faces with 4 Sr, and corners with 1 Sr and 4 Np (Np–O–Np 169°). That count leaves out K.", "The magnetic order is undecided, since an order that lay near or below parallel spins in rougher runs has no final run on this structure.", "The gap depends on the magnetic order: on the k-points of the final runs in r²SCAN, an order with opposed spins at +1.4 meV per Np has a gap about 0.3 eV wider than the given order's.", "A distortion to a lower symmetry strains the crystal by up to 0.3% and shifts atoms by up to 0.09 Å, which is averaged out in the structure that is given.", "The band gap is indirect, from Γ to the zone-boundary point k = (0.5, 0.5, 0). Both edges of the gap belong to the majority spin. The least direct gap within one spin lies at a point near k = (0.17, 0, 0.95). r²SCAN puts the filled 5f levels of neptunium too high and the empty ones too low, so the real gap may be much wider than r²SCAN's, as it was by 1.5 to 2 eV in our tests of three dioxides. Here k is in the reciprocal axes of the conventional cell."]}, "run_times": {"relaxation_and_ground_state": ["The learned potential PET-OMat, first guess at the structure, which DFT may not use (7 atoms): 11 s on 4 vCPUs (AMD EPYC).", "r²SCAN single point, 11 runs: from 9 s (7 atoms, 147 k-points, light settings) to 2.6 min (7 atoms, 288 k-points, spin-polarised) on 4 vCPUs (Intel Xeon), summing to 10 min.", "r²SCAN single point, 6 runs (14 atoms, spin-polarised): from 24 s (100 k-points, light settings) to 59 s (144 k-points, light settings) on 16 vCPUs (Intel Xeon), summing to 3.8 min.", "r²SCAN relaxation, 3 runs (spin-polarised): from 45 s (7 atoms, 288 k-points, 6 steps) to 5.4 min (14 atoms, 100 k-points, 12 steps) on 16 vCPUs (Intel Xeon), summing to 9.6 min.", "r²SCAN single point with band energies (7 atoms, 288 k-points, bands at 262 k-points, spin-polarised): 50 s on 16 vCPUs (Intel Xeon).", "r²SCAN single point with band energies, 2 runs (7 atoms, spin-polarised): 83 s (96 k-points, bands at 18 k-points) and 2.6 min (288 k-points, bands at 23 k-points) on 4 vCPUs (Intel Xeon).", "r²SCAN+SOC single point with band energies, 2 runs (7 atoms, 96 k-points): 58 s (bands at 18 k-points) and 4.8 min (with a search for the band edges over many further k-points) on 16 vCPUs (Intel Xeon).", "Together these used 6.3 vCPU-hours."]}}